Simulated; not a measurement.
{"formula": "Zr2NbRu5Si2", "space_group": "P4/mbm", "property": "Mössbauer parameters", "of": {"nucleus": "99Ru"}, "method": {"name": "r²SCAN", "program": "dft", "known_error": "In our tests its isomer shifts missed 11 measured ones by 0.06 mm/s on average, of a range of 1.9."}, "notes": ["The parameters are for atoms at rest. Velocities are for the γ ray of 89.4 keV. The coupling is eQVzz, for the excited level's tabulated quadrupole moment Q of +231 mb (Stone, IAEA, INDC(NDS)-0833, 2021). A site's number counts its element's sites in the structure's order.", "The isomer shift is against Ru metal, from the density at the nucleus by a straight line that is fitted to the measured shifts of 11 sites. Four of those are complex ions, which we calculated in salts of our own choice. We haven't compared this nucleus's calculated couplings with measured ones.", "Where the asymmetry is near 1, the signs and Vzz's axis say little."], "values": {"sites": {"Ru1": {"isomer_shift_mm_per_s": -0.19, "quadrupole_coupling_mm_per_s": 0.53, "Vzz_1e21_V_per_m2": 6.83, "asymmetry": 0.11, "Vzz_axis": "along c"}, "Ru2": {"isomer_shift_mm_per_s": -0.21, "quadrupole_coupling_mm_per_s": 0.61, "Vzz_1e21_V_per_m2": 7.81, "asymmetry": 0.96, "Vzz_axis": "along c"}}, "mean_isomer_shift_mm_per_s": -0.21}, "structure": {"cell": {"a": 9.676, "c": 3.3}, "sites": [["Zr", "4g", 0.1733, 0.6733, 0], ["Nb", "2a", 0, 0, 0], ["Ru", "2c", 0, 0.5, 0.5], ["Ru", "8j", 0.0703, 0.2089, 0.5], ["Si", "4g", 0.3756, 0.8756, 0]], "relaxed_in": "r²SCAN", "starting_structure": "a guess, made by putting other elements into another crystal's structure, and relaxing or resizing it with learned potentials"}, "ground_state": {"method": "r²SCAN", "program": "dft", "energy_above_hull_meV_per_atom": 0, "magnetic_order": "none"}, "notes_on_the_results": {"notes": ["By Löwdin's projections, Ru1's d orbitals hold 7.53 electrons, and dxy + dx²−y² − (dxz + dyz)/2 − dz² is −0.06, with z along the axis of Vzz; Ru2's d orbitals hold 7.43 electrons, and dxy + dx²−y² − (dxz + dyz)/2 − dz² is +0.02, with z along the axis of Vzz. These counts move charge from anions to cations, so they compare only between sites with like neighbours, and to about 0.03 electron. A positive imbalance makes Vzz more positive, but uneven p orbitals, which aren't counted, often outweigh it."]}, "run_times": {"this_property": ["r²SCAN single point with electric field gradients, 2 runs (20 atoms): 14 s (288 k-points) and 22 s (600 k-points) on 16 vCPUs (AMD EPYC).", "r²SCAN single point (20 atoms, 288 k-points): 22 s on 16 vCPUs (AMD EPYC).", "Together these used 15 vCPU-minutes."]}}